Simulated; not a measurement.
{"formula": "In2Ge2O7", "space_group": "C2/m", "property": "vacancy", "of": {"defect": "O vacancy", "site": ["O", "2c", 0, 0, 0.5], "charge": 0}, "method": {"name": "r²SCAN supercell, relaxed in a fixed cell", "program": "dft", "known_error": "In 25 pure metals the vacancy's energy was 0.3 eV from the measured one on average and up to 1.1 eV off, and O's in twelve oxides 0.8 eV and up to 1.9; no alloy or metallic compound was checked, and of magnetic compounds only two oxides, whose O vacancies were 0.3 and 0.9 eV too high."}, "notes": ["It is in a supercell of 88 atoms that repeats every 10.7 Å.", "In the compound the chemical potential of O is at most its element's, and wherever it is lower, the vacancy costs less by as much.", "Only the neutral defect was calculated, though in a crystal with a gap a charged one may cost less.", "An element's sites are numbered in the order in which the structure lists them.", "The remaining notes are on the crystal's structure and ground state.", "The gap in r²SCAN is typically 20 to 30% too narrow, by our tests."], "values": {"formation_energy_with_its_atom_put_in_its_element_eV": 3.11, "the_same_with_no_atom_moved_eV": 4.44, "element_as": "O₂ molecules", "change_of_net_moment_muB": 0.0}, "structure": {"cell": {"a": 6.7, "b": 8.825, "c": 4.944, "beta": 102.47}, "sites": [["In", "4g", 0, 0.3072, 0], ["Ge", "4i", 0.2338, 0, 0.407], ["O", "2c", 0, 0, 0.5], ["O", "4i", 0.4087, 0, 0.7269], ["O", "8j", 0.2399, 0.1654, 0.2116]], "relaxed_in": "r²SCAN", "starting_structure": "a measured one from the Crystallography Open Database"}, "ground_state": {"method": "r²SCAN", "program": "dft", "energy_above_hull_meV_per_atom": 0, "magnetic_order": "none"}, "notes_on_the_results": {"notes": ["Of the sites that DFT relaxed, the cheapest is O1.", "Relaxing moves the nearest atoms: 2 Ge by 0.43 Å inwards on average. The distances that shorten by 0.4 Å or more, to under 3.6 Å, are 1 Ge–Ge from 3.45 to 2.60 Å and 2 Ge–O from 4.21 to 3.58 Å.", "The crystal's gap in r²SCAN is 2.75 eV, and the vacancy leaves 2.0 electrons in it, about 0.4 eV above the valence band.", "A learned potential (PET-OMat) finds the crystal itself ready to distort, which may be its own error, so DFT started from the undistorted crystal. Other minima weren't looked for, and one may be lower. Also relaxed: O3, 0.53 eV higher (its largest move is O's 0.49 Å, its tightest new contact is Ge–In at 2.98 Å and its highest filled level lies about 0.9 eV above the valence band); O2, 0.87 eV higher (its largest move is O's 0.33 Å and its highest filled level lies about 1.2 eV above the valence band)."]}, "run_times": {"this_property": ["The learned potential PET-OMat, relaxations of a supercell with a vacancy (87 atoms, 3 defect positions): 1.9 min on 16 vCPUs (AMD EPYC).", "r²SCAN relaxation in a fixed cell, 4 runs (9 k-points): from 85 s (88 atoms, 4 steps) to 8.4 min (87 atoms, 14 steps) on 16 vCPUs (AMD EPYC), summing to 20 min.", "r²SCAN single point, 9 runs: from 16 s (87 atoms, 9 k-points) to 6.0 min (87 atoms, 9 k-points, spin-polarised) on 16 vCPUs, summing to 14 min.", "r²SCAN single point, 2 runs (11 atoms): 5 s (72 k-points) and 7 s (144 k-points) on 4 vCPUs (AMD EPYC).", "Together these used 9.8 vCPU-hours.", "Its runs, timed or not, include those on the perfect crystal, but not any shared ones behind its element's energy."]}}